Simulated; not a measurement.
{"formula": "GdRu4B4", "space_group": "I4_1/acd", "property": "magnetic moments under pressure", "method": {"name": "r²SCAN, from cells of slightly less and more volume with the shape and atoms relaxed, at 0 K", "program": "dft", "known_error": "In our tests of r²SCAN on three strongly magnetic metals, the net moment's fall with pressure was within 12% of the measured one in two of them, but three times too small in YFe₂, and in 29 crystals whose d ln m/d ln V was 1 or more, another meta-GGA found no magnetic order in half, and typically differed by a factor of two in the rest."}, "notes": ["The remaining notes are on the crystal's structure and ground state.", "r²SCAN can choose the wrong magnetic order in a metal."], "caution": "The crystal's structure or ground state is in some doubt; see the notes after the results.", "values": {"log_moment_slope_with_log_volume": 0.04, "hydrostatic_bulk_modulus_GPa": 255}, "structure": {"origin_choice": 2, "cell": {"a": 7.464, "c": 15.02}, "sites": [["Gd", "8b", 0, 0.25, 0.125], ["Ru", "32g", 0.1153, 0.1027, 0.4366], ["B", "32g", 0.1419, 0.0831, 0.2936]], "relaxed_in": "r²SCAN", "starting_structure": "a calculated one from the Open Quantum Materials Database"}, "ground_state": {"method": "r²SCAN", "program": "dft", "energy_above_hull_meV_per_atom": 0, "magnetic_order": "antiferromagnetic", "kind_of_order_is_decided_in_this_method": false}, "notes_on_the_results": {"notes": ["With 2% less and more volume (steps of 0.02 in ln V), and the shape and atoms relaxed, in the same magnetic order, the pressure changes by +5.32 and −4.86 GPa, which is a bulk modulus of 255 GPa. Each 1% of volume changes a by 0.34% and c by 0.32%.", "The integral of the spin density's size, which is 0.81 μB per atom, changes by −0.08% when squeezed and by +0.08% when stretched, so d ln m/d ln V is 0.04.", "The remaining notes are on the crystal's structure and ground state.", "The magnetic order is undecided, since the lowest states are too close to rank with confidence."]}, "run_times": {"this_property": ["r²SCAN relaxation in a fixed cell, 5 runs (36 atoms, 245 k-points, spin-polarised): from 64 s (2 steps) to 7.0 min (4 steps) on 16 vCPUs, summing to 14 min."]}}